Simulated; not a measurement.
{"formula": "AcPtSn2", "space_group": "Cmcm", "property": "relaxed structure and formation energy", "method": {"name": "r²SCAN", "program": "our DFT code", "known_error": "On alloys and other crystals with few anions or none in our tests, it missed measured formation enthalpies by 0.05 eV per atom and volumes by 1.5% on average."}, "notes": ["A learned potential took the relaxation's first steps, and DFT finished it. No distortion of lower symmetry was looked for, except any that an order of spins or orbitals brings, so the crystal may be unstable against one.", "The values with spin–orbit coupling rest on a further run, with no atom moved. All the others leave it out. In our tests on six compounds, our DFT code and VASP differed by 0.01 eV per atom on average in the coupling's effect on the formation energy.", "The hull is built from a list of measured and predicted phases of these elements, in the same method. Most of those were relaxed by a learned potential and then loosely by DFT, which in a few left the potential's cell as it was.", "In our tests the cohesive energies of 22 transition metals missed by 0.4 eV per atom on average, and a compound carries its elements' errors in proportion.", "The states at the Fermi level are averaged over about 0.1 eV.", "A label such as Sn1 counts that element's sites, in the structure's order.", "The formation energy is relative to fcc Ac, fcc Pt and grey Sn.", "r²SCAN puts grey tin, the reference for Sn, about 0.1 eV per atom too far below white tin, the metal (against the real difference in Mehl et al., arXiv:2010.07168). So a metal's formation energy can be about 0.1 eV too high for each Sn atom, as our fit to measured intermetallics also finds, with a wide scatter. That changes its energy above the hull only where elemental Sn is a competing phase.", "Actinium has no stable isotope, so this crystal is radioactive."], "caution": "Some of these results are doubtful; see the notes after them.", "structure": {"cell": {"a": 4.667, "b": 19.175, "c": 4.748}, "sites": [["Ac", "4c", 0, 0.1101, 0.25], ["Pt", "4c", 0, 0.3207, 0.25], ["Sn", "4c", 0, 0.4586, 0.25], ["Sn", "4c", 0, 0.7491, 0.25]], "relaxed_in": "r²SCAN", "before_relaxation": {"source": "a calculated one, made by putting other elements into a structure from the Materials Project or the Crystallography Open Database and relaxing it with the learned potential PET-OMat", "space_group": "Cmcm", "cell": {"a": 4.718, "b": 19, "c": 4.814}, "sites": [["Ac", "4c", 0, 0.1099, 0.25], ["Pt", "4c", 0, 0.3202, 0.25], ["Sn", "4c", 0, 0.4589, 0.25], ["Sn", "4c", 0, 0.7487, 0.25]]}}, "values": {"formation_energy_eV_per_atom": -0.941, "energy_above_hull_meV_per_atom": 0, "cohesive_energy_eV_per_atom": 4.87, "band_gap_eV": 0.0, "states_at_fermi_level_per_eV_per_atom": 0.38, "unenhanced_sommerfeld_coefficient_mJ_per_K2_per_mol_of_atoms": 0.9, "density_g_per_cm3": 10.31, "volume_Å3_per_atom": 26.56, "magnetic_order": "none", "formation_energy_with_spin_orbit_eV_per_atom": -0.926, "band_gap_with_spin_orbit_eV": 0.0, "states_at_fermi_level_with_spin_orbit_per_eV_per_atom": 0.38, "dimensions_of_bonding": 3, "is_polar": false, "nearest_neighbours_Å": {"Pt–Sn": 2.64, "Ac–Sn": 3.54}, "neighbours": {"Ac": "10 Sn at 3.54 to 3.73 Å and 4 Pt at 3.58 Å", "Pt": "5 Sn (1 at 2.64, 2 at 2.71 and 2 at 2.73 Å) and 4 Ac at 3.58 Å", "Sn1": "1 Pt at 2.64 Å, 2 Sn at 2.86 Å and 6 Ac (4 at 3.58 and 2 at 3.73 Å)", "Sn2": "4 Pt (2 at 2.71 and 2 at 2.73 Å), 4 Sn at 3.33 Å and 4 Ac (2 at 3.54 and 2 at 3.60 Å)"}, "lowest_mixture_of_other_formulas": [{"formula": "Ac4Pt3Sn8", "space_group": "Pmm2", "share_of_atoms": 0.75, "formation_energy_eV_per_atom": -0.879, "structure_is_by_analogy": true}, {"formula": "AcPt2Sn2", "space_group": "P2_1/m", "share_of_atoms": 0.25, "formation_energy_eV_per_atom": -0.989, "structure_is_by_analogy": true}], "energy_above_that_mixture_meV_per_atom": -35}, "notes_on_the_results": {"notes": ["Learned potentials relaxed some other structures of this formula and put them higher, and DFT didn't calculate them, so one may still be lower.", "The relaxed crystal is itself among the listed phases, one built by analogy with a form of LaNiSn₂.", "No lower state came from starting with parallel or opposed spins."]}, "run_times": {"relaxation_and_ground_state": ["The learned potential PET-MAD, first guess at the structure, which DFT may not use (8 atoms): 14 s on 4 vCPUs (AMD EPYC).", "Our DFT code, r²SCAN single point, 8 runs (8 atoms): from 34 s (160 k-points, light settings) to 3.3 min (160 k-points, spin-polarised, light settings) on 4 vCPUs (Intel Xeon), summing to 11 min.", "Our DFT code, r²SCAN single point, 4 runs (16 atoms, spin-polarised, light settings): from 40 s (80 k-points) to 1.9 min (120 k-points) on 16 vCPUs (Intel Xeon), summing to 4.0 min.", "Our DFT code, r²SCAN relaxation, 2 runs (8 atoms): 43 s (216 k-points, 5 steps) and 67 s (540 k-points, 4 steps) on 16 vCPUs (Intel Xeon).", "Our DFT code, r²SCAN single point with band energies (8 atoms, 200 k-points, bands at 214 k-points): 22 s on 16 vCPUs (Intel Xeon).", "Our DFT code, r²SCAN single point with density of states (8 atoms, 100 k-points, 800-point k-mesh for the density of states): 29 s on 16 vCPUs (Intel Xeon).", "Our DFT code, r²SCAN+SOC single point with density of states (8 atoms, 100 k-points, 800-point k-mesh for the density of states): 3.6 min on 16 vCPUs (Intel Xeon).", "Together these used 3.5 vCPU-hours."]}}